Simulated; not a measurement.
{"formula": "Y6NiRu5", "space_group": "Immm", "property": "electric field gradients and quadrupole couplings", "method": {"name": "r²SCAN", "program": "dft", "known_error": "In our tests on 74 crystals, none a known magnet or with a U, 83 quadrupole couplings lay typically 10% from the measured ones, but small ones can be far off, and in four salts with nearly degenerate d orbitals Fe's Mössbauer splittings were mostly 1.6 to 3 times too large."}, "notes": ["The gradients are those of the magnetic state, whose order, uneven filling of the orbitals or slight distortion can give a site a gradient or an asymmetry that the structure's symmetry forbids."], "caution": "Some of these results are doubtful; see the notes after them.", "structure": {"cell": {"a": 4.797, "b": 6.778, "c": 14.363}, "sites": [["Y", "4g", 0, 0.2517, 0], ["Y", "8l", 0, 0.2489, 0.3326], ["Ni", "2b", 0, 0.5, 0.5], ["Ru", "2c", 0.5, 0.5, 0], ["Ru", "4i", 0, 0, 0.1661], ["Ru", "4j", 0.5, 0, 0.3344]], "relaxed_in": "r²SCAN", "starting_structure": "a guess, made by putting other elements into a known structure and scaling its cell"}, "values": {"sites": null}, "ground_state": {"method": "r²SCAN", "program": "dft", "energy_above_hull_meV_per_atom": 22, "magnetic_order": "antiferromagnetic", "kind_of_order_is_decided_in_this_method": false}, "notes_on_the_results": {"notes": ["The gradients are for atoms at rest. Vzz is the tensor's principal value of largest size, in 10²¹ V/m², and η its asymmetry. C_Q is the size of eQVzz/h, for ⁶¹Ni, which has spin 3/2 and Q = +162 mb (Stone, IAEA, INDC(NDS)-0833, 2021). A site's number counts its element's sites in the structure's order. None is given as a value, since a gradient at Ni didn't settle.", "The gradient at Ni didn't settle, since its Vzz of about +0.19 changes by 0.12 on a coarser mesh of k-points.", "Vzz at other sites: Y1 +0.94, Y2 +1.07, Ru1 +3.99, Ru2 −2.14, Ru3 −0.29. Vzz at Ru3 is unsure, since it changes much with the k-points.", "At another element's site that isn't called unsure, a coarser mesh of k-points may change the gradient by up to a quarter, or by 0.04 × 10²¹ V/m² where it is small.", "The remaining notes are on the crystal's structure and ground state.", "The magnetic order is undecided, since the lowest states are too close to rank with confidence. Only some starts reach its moments, and DFT often gives such a metal moments that the real one lacks, so this one's may not be real."]}, "run_times": {"this_property": ["r²SCAN single point with electric field gradients, 2 runs (24 atoms, spin-polarised): 61 s (216 k-points) and 1.7 min (420 k-points) on 16 vCPUs (AMD EPYC)."]}}